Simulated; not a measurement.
{"property": "binding energies and charge levels of a defect pair", "host": "monoclinic HfO₂", "formula": "HfO2", "space_group": "P2_1/c", "defect": "Ca on a site of Hf next to La on a site of Hf", "symbol": "Ca_Hf–La_Hf", "method": "The defects' values and the gaps are calculated by DFT, and not measured. The main ones are the hybrid HSE06's, with PBE0's and r²SCAN's beside them where those were obtained. The program is the DFT code, a plane-wave PAW code, at 420 eV, with one mean-value k-point in each supercell. In every functional the cell is held at r²SCAN's lattice, and the host's sites and the distances between them are r²SCAN's. At each charge r²SCAN relaxed many starts in the small cell (sites, bonds made or broken, spins and random moves), and the best of those in the main cell. HSE06 then relaxed the best few at the charges that might be stable, with further starts where a carrier might settle on one atom. PBE0, whose gap is wider, relaxed HSE06's lowest states again. Charged cells have Kumagai and Oba's correction (Phys. Rev. B 89, 195205), by our own code, with the static permittivity. Band edges are the perfect crystal's in the same functional, a hybrid's from a coarse mesh plus r²SCAN's change to a fine one, and they aren't shifted to the measured gap. As a check of the size, r²SCAN's lowest structures were relaxed again in the large cell. There is no spin–orbit coupling, dispersion term or vibrational energy. Each run's spin is collinear and fixed. Open shells with no net spin were tried only on dangling bonds in a covalent crystal, or where some moments had turned over by themselves. Holes on separate anions were mostly tried only with parallel spins, so their net spin is undecided.", "known_error": "Against 60 measured levels of pairs, most of them in Si and none a deep one in an oxide, this method's HSE06 missed by 0.09 eV on average and by at most 0.42, so close levels or spins may be in the wrong order, and 14 of the 60 came out metastable or at or beyond a band's edge. Against 18 measured binding energies HSE06 missed by 0.21 eV on average and by at most 0.74, nearly always binding too strongly. Other functionals' values weren't checked against measurements. Levels in wide-gap oxides and nitrides are probably less sure, since they move with the share of exact exchange. The large cell moved about 95% of r²SCAN's levels and bindings by 0.09 eV or less, though it tends to move a layered host's further. Searching 61 defects again, with three times the random moves, found a lower state in HSE06 for 5 of them, by 0.2 to 0.5 eV, and at 7 of 183 stable charges.", "definitions": "The two parts are nearest neighbours of their kinds of site, and an interstitial lies beside its partner or on an atom beside it. A binding energy is the separate parts' energy less the pair's, so it's positive where they attract. At a fixed charge the parts share it in the cheapest way that their counted states allow, which may leave a hole (h⁺) or an electron (e⁻) to the crystal. At a given Fermi level each has its own stable charge, and electrons come and go at that level. A neutral defect is the lowest of its neutral state and its charged ones with their carriers given to the crystal, at the band's edge or self-trapped. Each charge has the lowest sites, shape and spin that were found for it, so a level may join states on unlike sites. Levels are thermodynamic. Stable charges, structures and unlabelled values are HSE06's. A level at or just beyond an edge is of a localised state, and may lie inside the real gap, above all where HSE06's is too narrow. Another functional's values are for the same charges, from its own valence band, and may lie outside its own gap. They're left out where no such state was obtained in it, or its lowest isn't counted. A state isn't counted if a carrier has over 30% of its weight spread on the far half of the atoms, so shallow, hydrogen-like levels are missing, and such a donor or acceptor shows as charged across the gap. Nor is one in which the host breaks down at an extreme charge, by joining its anions with more holes than the parts bring or by further atoms leaving their sites, though most that have a milder charge's shape do count, as do most pairs with v_O at +2. Such states weren't searched in full. A state's energy is its cell's less the perfect cell's, with its electrons exchanged at the valence band's top and no reservoir for its atoms. Its nearest atoms are in Å from its middle. An atom's moment is the spin in its share of the cell, which can be a neighbour's dangling bond's. A small v is a vacancy.", "notes_with_values_in_HSE06_unless_they_name_another_method": ["Some of these results are doubtful; see the notes after them."], "band_gap_eV": {"HSE06": 5.69, "PBE0": 6.45, "r2SCAN": 4.59}, "binding_energies": {"at_fixed_charge": [{"reaction": "Ca_Hf(0) + La_Hf(0) → Ca_Hf–La_Hf(0)", "binding_eV": {"HSE06": 0.89, "PBE0": 0.9, "r2SCAN": 0.87, "r2SCAN_in_the_large_cell": 0.87}}, {"reaction": "Ca_Hf(0) + La_Hf(-1) → Ca_Hf–La_Hf(-1)", "binding_eV": {"HSE06": 0.84, "PBE0": 0.85, "r2SCAN": 0.89, "r2SCAN_in_the_large_cell": 0.9}}, {"reaction": "Ca_Hf(-2) + La_Hf(-1) → Ca_Hf–La_Hf(-3)", "binding_eV": {"HSE06": -0.3, "PBE0": -0.3, "r2SCAN": -0.29, "r2SCAN_in_the_large_cell": -0.29}}], "by_fermi_level_in_HSE06": [{"fermi_level": "the host's own trapped hole's", "reaction": "Ca_Hf(0) + La_Hf(+2) + 2 e⁻ → Ca_Hf–La_Hf(0)", "doubt": "Undecided, since in HSE06 it would move by -1.2 eV with the rearranged states that aren't counted.", "binding_eV": {"HSE06": 0.54}}, {"fermi_level": "mid-gap", "reaction": "Ca_Hf(-2) + La_Hf(-1) → Ca_Hf–La_Hf(-3)", "binding_eV": {"HSE06": -0.3}}, {"fermi_level": "the conduction band's bottom", "reaction": "Ca_Hf(-2) + La_Hf(-1) → Ca_Hf–La_Hf(-3)", "binding_eV": {"HSE06": -0.3}}], "between_neutral_defects_in_HSE06": {"binding_eV": {"HSE06": 0.89}, "with_their_carriers_in_the_crystal": []}, "further_apart_in_r2SCAN": {"charge": -3, "about": "Some pairings beyond nearest neighbours, on the nearest pair's kinds of site, each relaxed once at its spin, with no search. A negative energy means that it's bound more strongly.", "pairings": [{"sites_apart_Å": 4.54, "energy_above_the_nearest_pair_eV": {"r2SCAN": -0.09}}]}}, "stable_charges_in_HSE06": [0, -1, -3], "charge_transition_levels": [{"transition": "(0/-1)", "above_valence_band_eV": {"HSE06": 0.79, "PBE0": 1.17, "r2SCAN": 0.14, "r2SCAN_in_the_large_cell": 0.15}, "below_conduction_band_in_HSE06_eV": 4.9}, {"transition": "(-1/-3)", "above_valence_band_eV": {"HSE06": 1.79, "PBE0": 2.18, "r2SCAN": 0.98, "r2SCAN_in_the_large_cell": 1.0}, "below_conduction_band_in_HSE06_eV": 3.9}], "levels_of_metastable_charges_between": [{"transition": "(-1/-2)", "above_valence_band_eV": {"HSE06": 2.07, "r2SCAN": 1.09}, "below_conduction_band_in_HSE06_eV": 3.62}, {"transition": "(-2/-3)", "above_valence_band_eV": {"HSE06": 1.51, "r2SCAN": 0.88}, "below_conduction_band_in_HSE06_eV": 4.18}], "parts_alone": {"Ca_Hf": {"stable_charges_in_HSE06": [0, -2], "charge_transition_levels": [{"transition": "(0/-2)", "above_valence_band_eV": {"HSE06": 1.22, "PBE0": 1.6, "r2SCAN": 0.4, "r2SCAN_in_the_large_cell": 0.41}, "below_conduction_band_in_HSE06_eV": 4.47}], "levels_of_metastable_charges_between": [{"transition": "(0/-1)", "above_valence_band_eV": {"HSE06": 1.55, "PBE0": 1.93, "r2SCAN": 0.52, "r2SCAN_in_the_large_cell": 0.55}, "below_conduction_band_in_HSE06_eV": 4.13}, {"transition": "(-1/-2)", "above_valence_band_eV": {"HSE06": 0.89, "PBE0": 1.27, "r2SCAN": 0.27, "r2SCAN_in_the_large_cell": 0.26}, "below_conduction_band_in_HSE06_eV": 4.8}]}, "La_Hf": {"stable_charges_in_HSE06": [2, 1, 0, -1], "charge_transition_levels": [{"transition": "(+2/+1)", "above_valence_band_eV": {"HSE06": 0.21, "PBE0": 0.59}, "below_conduction_band_in_HSE06_eV": 5.48}, {"transition": "(+1/0)", "above_valence_band_eV": {"HSE06": 0.35, "PBE0": 0.73}, "below_conduction_band_in_HSE06_eV": 5.34}, {"transition": "(0/-1)", "above_valence_band_eV": {"HSE06": 0.74, "PBE0": 1.12, "r2SCAN": 0.15, "r2SCAN_in_the_large_cell": 0.17}, "below_conduction_band_in_HSE06_eV": 4.95}]}}, "states": [{"method": "HSE06", "charge": 0, "stable_for_fermi_levels_eV": [0.0, 0.79], "net_spin_μB": 1, "structure": "One O lies between the sites, with 1 O at 1.30 Å, 1 Ca at 2.29 Å, 1 La at 2.65 Å and 1 Hf at 2.88 Å. One La lies on a 7-fold site of Hf, with 7 O at 2.21 to 2.65 Å. One Ca lies on a 7-fold site of Hf, with 7 O at 2.21 to 2.30 Å. A 3-fold site of O is empty, 1.27 Å from the O, 2.02 Å from the La and 2.22 Å from the Ca. Its largest moments, in μB, are 0.48 on O and 0.40 on O.", "energy_eV": {"HSE06": 23381.601}, "of_which_Kumagai_Oba_correction_eV": 0, "nearest_atoms": ["O -0.40 0.85 0.39", "La -1.25 -1.65 0.24", "Ca 1.81 0.89 -0.20", "O 0.01 2.09 0.51", "O 0.73 -2.59 0.55", "O 2.78 -0.68 -1.41", "O 2.35 -0.58 1.38", "O 3.28 2.19 -1.24", "O 0.74 1.66 -2.07", "O 2.66 2.12 1.54", "O -2.10 -3.19 -1.26", "O -0.49 -0.91 2.34", "Hf -0.95 0.69 -2.51", "O -2.50 -3.22 1.50", "O -2.39 -0.42 -1.46", "O -2.99 -0.39 1.35", "O -2.01 2.18 -1.19", "O -2.45 2.10 1.48", "O 0.23 -0.95 -2.90", "Hf -1.77 0.57 2.91", "O -0.04 1.70 3.19"], "next_state_found": {"method": "HSE06", "higher_by_eV": {"HSE06": 0.12}, "net_spin_μB": 1, "structure": "One O lies between the sites, with 1 O at 1.31 Å, 1 Hf at 2.26 Å, 1 Ca at 2.43 Å and 1 La at 2.59 Å. One Ca lies on a 7-fold site of Hf, with 7 O at 2.14 to 2.47 Å. One La lies on a 7-fold site of Hf, with 7 O at 2.24 to 2.59 Å. A 3-fold site of O is empty, 1.84 Å from the O, 2.22 Å from the Ca and 1.95 Å from the La. Its largest moments, in μB, are 0.49 on O and 0.40 on O."}}, {"method": "HSE06", "charge": -1, "stable_for_fermi_levels_eV": [0.79, 1.79], "net_spin_μB": 0, "structure": "One O lies between the sites, with 1 O at 1.44 Å, 1 Hf at 2.20 Å, 1 Ca at 2.28 Å and 1 La at 2.45 Å. One Ca lies on a 7-fold site of Hf, with 7 O at 2.20 to 2.40 Å. One La lies on a 7-fold site of Hf, with 7 O at 2.24 to 2.45 Å. A 3-fold site of O is empty, 1.69 Å from the O, 2.20 Å from the Ca and 1.88 Å from the La.", "energy_eV": {"HSE06": 23382.388}, "of_which_Kumagai_Oba_correction_eV": 0.207, "nearest_atoms": ["O -0.32 0.30 0.99", "Ca -1.25 -1.54 0.03", "La 1.58 1.09 -0.35", "O -0.37 -0.71 2.01", "O -1.95 -2.96 -1.49", "Hf -1.66 0.86 2.63", "O 0.79 -2.35 0.30", "O 0.50 2.93 0.35", "O -2.39 -3.02 1.28", "O 2.52 -0.39 1.16", "O -2.22 -0.24 -1.65", "O 0.85 1.86 -2.43", "Hf -0.88 0.88 -2.77", "O -2.90 -0.18 1.12", "O 2.91 -0.45 -1.64", "O 2.87 2.30 1.32", "O 3.32 2.38 -1.45", "O 0.07 1.94 2.99", "O 0.38 -0.72 -3.15", "O -2.29 2.34 1.23", "O -1.78 2.33 -1.39"], "next_state_found": {"method": "HSE06", "higher_by_eV": {"HSE06": 0.27}, "net_spin_μB": 0, "structure": "One O lies between the sites, with 1 O at 1.45 Å, 2 Hf at 2.27 to 2.68 Å, 1 Ca at 2.36 Å and 1 La at 2.53 Å. One Ca lies on a 7-fold site of Hf, with 7 O at 2.16 to 2.36 Å. One La lies on a 7-fold site of Hf, with 8 O at 2.24 to 3.02 Å. A 3-fold site of O is empty, 1.28 Å from the O, 2.33 Å from the Ca and 1.85 Å from the La."}}, {"method": "HSE06", "charge": -2, "stable_for_fermi_levels_eV": null, "net_spin_μB": 1, "structure": "One Ca lies on a 7-fold site of Hf, with 7 O at 2.17 to 2.54 Å. One La lies on a 7-fold site of Hf, with 7 O at 2.24 to 2.47 Å. Those two atoms are 3.84 Å apart. Its largest moments, in μB, are 0.56 on O and 0.37 on O.", "energy_eV": {"HSE06": 23384.459}, "of_which_Kumagai_Oba_correction_eV": 0.613}, {"method": "HSE06", "charge": -3, "stable_for_fermi_levels_eV": [1.79, 5.69], "net_spin_μB": 0, "structure": "One Ca lies on a 7-fold site of Hf, with 7 O at 2.16 to 2.39 Å. One La lies on a 7-fold site of Hf, with 7 O at 2.26 to 2.44 Å. Those two atoms are 3.41 Å apart.", "energy_eV": {"HSE06": 23385.965}, "of_which_Kumagai_Oba_correction_eV": 1.241, "nearest_atoms": ["Ca 1.12 -1.28 0.19", "La -1.12 1.28 -0.19", "O 2.99 -2.31 0.52", "O 2.25 0.48 -0.55", "O -3.13 0.31 -0.57", "O -0.46 -0.15 1.46", "O 0.34 -2.81 -1.32", "O -2.34 3.08 0.52", "O 1.95 -0.47 2.25", "O 0.01 -0.22 -1.64", "O -0.13 -2.87 1.44", "O -1.96 2.09 -2.31", "O 0.54 2.63 -1.34", "O 0.09 2.54 1.51"], "next_state_found": {"method": "HSE06", "higher_by_eV": {"HSE06": 0.08}, "net_spin_μB": 0, "structure": "One Ca lies on a 7-fold site of Hf, with 7 O at 2.16 to 2.51 Å. One La lies on a 7-fold site of Hf, with 7 O at 2.17 to 2.47 Å. Those two atoms are 3.83 Å apart."}}, {"method": "HSE06", "charge": -5, "stable_for_fermi_levels_eV": null, "net_spin_μB": 0, "structure": "One La lies 0.31 Å from a 7-fold site of Hf, with 8 O at 2.25 to 2.60 Å. One Ca lies on a 7-fold site of Hf, with 7 O at 2.20 to 2.46 Å. Those two atoms are 3.74 Å apart.", "energy_eV": {"HSE06": 23398.143}, "of_which_Kumagai_Oba_correction_eV": 2.615}], "search": {"charges_tried": [-7, -6, -5, -4, -3, -2, -1, 0, 1], "r2SCAN_relaxations_in_the_small_cell": 515, "r2SCAN_relaxations_in_the_main_cell": 58, "HSE06_relaxations": 46}, "host_crystal": {"lattice": "relaxed in r²SCAN", "primitive_cell_Å": ["5.1140 0.0000 -0.0063", "0.0000 5.1815 0.0000", "-0.8642 0.0000 5.2243"], "atoms_Å": ["Hf 0.8923 0.2168 1.5230", "Hf 3.3574 4.9648 3.6950", "Hf 3.7896 2.8075 1.0828", "Hf 0.4602 2.3740 4.1351", "O -0.1845 3.8465 2.7241", "O 4.4343 1.3350 2.4938", "O 4.0022 1.2557 5.1060", "O 0.2476 3.9258 0.1120", "O 1.6318 0.8613 3.4243", "O 2.6180 4.3202 1.7937", "O 2.1859 3.4521 4.4058", "O 2.0639 1.7294 0.8121"], "static_permittivity_in_r2SCAN_xx_yy_zz": [19.8, 18.3, 15.0], "supercells": {"small": {"atoms": 96, "nearest_image_Å": 10.6}, "main": {"atoms": 144, "nearest_image_Å": 12.4, "matrix": [[-1, 2, -1], [1, 2, 1], [2, -1, -1]], "k_point": [0.23, -0.23, -0.208]}, "large": {"atoms": 288, "nearest_image_Å": 15.9}}}, "notes_on_the_results": {"notes_with_values_in_HSE06_unless_they_name_another_method": ["Ca_Hf–La_Hf(0) has more of the host's atoms off their sites than at -3, so its further carriers may be held by the rearranged host as much as by the defect.", "Ca_Hf–La_Hf(-1) has more of the host's atoms off their sites than at -3, so its further carriers may be held by the rearranged host as much as by the defect.", "Ca_Hf–La_Hf(+1) has a state in which atoms of the host have joined or left their sites to take the further holes, which isn't counted. It would lie under the less positive charges for a Fermi level below 0.44 eV.", "Ca_Hf(0) has more of the host's atoms off their sites than at -2, so its further carriers may be held by the rearranged host as much as by the defect.", "Ca_Hf(+1) has a state in which atoms of the host have joined or left their sites to take the further holes, which isn't counted. It would lie under the less positive charges for a Fermi level below 0.74 eV.", "Ca_Hf(+2) has a state in which atoms of the host have joined or left their sites to take the further holes, which isn't counted. It would lie under the less positive charges for a Fermi level below 0.63 eV.", "La_Hf(+1) has a state in which atoms of the host have joined or left their sites to take the further holes, which isn't counted. It would lie under the less positive charges for a Fermi level below 0.79 eV. The state that is given lies 0.49 eV above it.", "La_Hf(+2) has a state in which atoms of the host have joined or left their sites to take the further holes, which isn't counted. It would lie under the less positive charges for a Fermi level below 0.55 eV. The state that is given lies 0.54 eV above it.", "In HSE06 the host traps a hole by itself, 0.10 eV from the band's edge, so a further one that a defect holds no more than 0.05 eV deeper isn't counted."]}, "run_times": ["search of many r²SCAN relaxations, four at a time, in the small cell, 12 runs (96 atoms): 1,831 to 3,277 s each on 16 vCPUs (AMD EPYC).", "r²SCAN relaxation, in the main cell, 60 runs: 79 to 552 s each on 8 vCPUs (AMD EPYC, Intel Xeon).", "HSE06 band edges, in the primitive cell (12 atoms): 17 s on 32 vCPUs (AMD EPYC).", "r²SCAN band edges, in the primitive cell, 2 runs (12 atoms): 8 to 42 s each on 32 vCPUs (AMD EPYC).", "HSE06 relaxation, in the main cell, 47 runs: 7 to 44 s each on one H100.", "r²SCAN relaxation, in the large cell: 94 s on 32 vCPUs (AMD EPYC).", "r²SCAN relaxation, in the large cell, 3 runs: 7 to 14 s each on one H100.", "PBE0 relaxation, in the main cell, 4 runs: 6 to 16 s each on one H100.", "PBE0 band edges, in the primitive cell (12 atoms): 15 s on 32 vCPUs (AMD EPYC)."]}